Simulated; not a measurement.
{"formula": "Y2Nb2Ge2C", "space_group": "I4/mmm", "property": "plasma frequency and Fermi velocity", "method": {"name": "r²SCAN", "program": "The DFT code and BoltzTraP2 26.3.1", "known_error": "In our tests on 28 metals, its plasma frequencies missed the measured ones by 13% in the median and were mostly too high, most of all in the magnets Fe and FeSn, at 1.7 and 2.6 times the measured."}, "notes": ["BoltzTraP2 interpolated the bands from 918 irreducible k-points. The sums over the Fermi surface are at 300 K, without spin–orbit coupling. The plasma frequency is Drude's, unscreened. All electrons are taken to have one mean free path λ, which isn't calculated. Correlations that make electrons heavier are left out.", "These are the figures of the magnetic order that is given, and can change much with that order."], "caution": "The crystal's structure or ground state is in some doubt; see the notes after the results.", "structure": {"cell": {"a": 4.249, "c": 15.085}, "sites": [["Y", "4e", 0, 0, 0.1662], ["Nb", "4c", 0, 0.5, 0], ["Ge", "4e", 0, 0, 0.3715], ["C", "2a", 0, 0, 0]], "relaxed_in": "r²SCAN", "starting_structure": "a calculated one from the Alexandria database"}, "values": {"plasma_frequency_eV": 3.08, "rms_fermi_velocity_1e5_m_per_s": 3.69, "resistivity_times_mean_free_path_1e-16_ohm_m2": 21.0, "lowest_plasma_frequency_eV": 3.04, "highest_plasma_frequency_eV": 3.1, "resistivity_times_mean_free_path_along_best_axis_1e-16_ohm_m2": 19.6, "resistivity_times_mean_free_path_along_worst_axis_1e-16_ohm_m2": 24.7, "spin_polarisation_of_current_percent": 7}, "ground_state": {"method": "r²SCAN", "program": "dft", "energy_above_hull_meV_per_atom": 109, "magnetic_order": "ferromagnetic", "kind_of_order_is_decided_in_this_method": false}, "notes_on_the_results": {"notes": ["The plasma frequency is 3.10 eV in the ab plane and 3.04 along c, with a root mean square of 3.08.", "The resistivity times λ is 19.6 × 10⁻¹⁶ Ω m² in the ab plane and 24.7 along c, with a harmonic mean of 21.0.", "The mean plasma frequency is 2.25 eV for the majority spin and 2.10 eV for the minority spin, which add in squares. In these sums the two spins have 0.24 and 0.28 states per eV and atom, with root-mean-square velocities of 3.99 and 3.42 × 10⁵ m/s. With one relaxation time, the current's spin polarisation is 7%, in favour of the majority spin.", "The remaining notes are on the crystal's structure and ground state.", "The magnetic order is undecided, since a rougher run with opposed spins, which are slight within the atomic spheres, ended near or below parallel spins and wasn't followed up. DFT often gives a metal weak moments that the real one lacks, so this one's may not be real."]}, "run_times": {"this_property": ["r²SCAN single point with band energies, 7 runs (7 atoms, 800 k-points, spin-polarised): from 16 s (bands at 60 k-points) to 41 s (bands at 918 k-points) on 16 vCPUs (Intel Xeon), summing to 3.3 min.", "BoltzTraP2, band interpolation and Boltzmann transport, 4 runs (7 atoms, 8 bands): from 3 s (60 irreducible k-points) to 9 s (918 irreducible k-points) on 4 vCPUs (AMD EPYC), summing to 22 s.", "Together these used 54 vCPU-minutes."]}}